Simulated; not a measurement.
{"formula": "VPt9In2", "space_group": "P4/mmm", "property": "electric field gradients and quadrupole couplings", "method": {"name": "r²SCAN", "program": "dft", "known_error": "These runs use the DFT code's usual PAW data, as the ground state did."}, "notes": ["The gradients are for atoms at rest. Vzz is the tensor's principal value of largest size. A coupling is the size of eQVzz/h, for the isotope's tabulated quadrupole moment Q (Stone, IAEA, INDC(NDS)-0833, 2021). A site's number counts its element's sites in the structure's order.", "Spin–orbit coupling is left out, which can move the gradients at and beside Pt and In. In our tests it moved some heavy elements' by next to nothing, and Bi's in Bi₂Se₃ by over half.", "The gradients are those of the magnetic state, whose order, uneven filling of the orbitals or slight distortion can give a site a gradient or an asymmetry that the structure's symmetry forbids. Where it makes a site's atoms differ, the largest is given. An NQR line leaves out the hyperfine field of that order, which would split it.", "The remaining notes are on the crystal's structure and ground state.", "r²SCAN can give a metal moments that are too large, or that the real one lacks, and can choose the wrong order."], "caution": "Some of these results are doubtful; see the notes after them.", "values": {"sites": {"V": {"Vzz_1e21_V_per_m2": -3.29, "asymmetry": 0.0, "isotope": "51V", "quadrupole_coupling_size_MHz": 4.14, "highest_NQR_line_MHz": 0.887}, "Pt1": {"Vzz_1e21_V_per_m2": -8.98, "asymmetry": 0.0, "Vzz_axis": "along c"}, "Pt2": {"Vzz_1e21_V_per_m2": -12.4, "asymmetry": 0.22, "Vzz_axis": "at right angles to c"}, "Pt3": {"Vzz_1e21_V_per_m2": -9.7, "asymmetry": 0.0, "Vzz_axis": "along c"}, "Pt4": {"Vzz_1e21_V_per_m2": -9.14, "asymmetry": 0.02, "Vzz_axis": "at right angles to c"}, "In": {"Vzz_1e21_V_per_m2": 1.31, "asymmetry": 0.0, "isotope": "115In", "quadrupole_coupling_size_MHz": 24.4, "highest_NQR_line_MHz": 4.07}}}, "structure": {"cell": {"a": 3.971, "c": 11.937}, "sites": [["V", "1a", 0, 0, 0], ["Pt", "1c", 0.5, 0.5, 0], ["Pt", "2e", 0, 0.5, 0.5], ["Pt", "2h", 0.5, 0.5, 0.3285], ["Pt", "4i", 0, 0.5, 0.1561], ["In", "2g", 0, 0, 0.3314]], "relaxed_in": "r²SCAN", "starting_structure": "a calculated one from the Alexandria database"}, "ground_state": {"method": "r²SCAN", "program": "dft", "energy_above_hull_meV_per_atom": 0, "magnetic_order": "antiferromagnetic", "kind_of_order_is_decided_in_this_method": false}, "notes_on_the_results": {"notes": ["By Löwdin's projections in the DFT code, Pt2's d orbitals hold 9.03 electrons, and dxy + dx²−y² − (dxz + dyz)/2 − dz² is +0.05, with z along the axis of Vzz; Pt3's d orbitals hold 9.05 electrons, and dxy + dx²−y² − (dxz + dyz)/2 − dz² is +0.06, with z along the axis of Vzz; Pt4's d orbitals hold 8.98 electrons, and dxy + dx²−y² − (dxz + dyz)/2 − dz² is +0.04, with z along the axis of Vzz. These counts move charge from anions to cations, so they compare only between sites with like neighbours, and to about 0.03 electron. A positive imbalance makes Vzz more positive, but uneven p orbitals, which aren't counted, often outweigh it.", "The gradient at Pt1, Pt2, Pt3 and Pt4 is what is left of large parts that cancel.", "At V and In, a coarser mesh of k-points may change the gradient by up to a quarter, or by 0.04 × 10²¹ V/m² where it is small.", "We haven't compared a gradient at Pt1, Pt2, Pt3 and Pt4 with measurement, so the known error doesn't cover it.", "The remaining notes are on the crystal's structure and ground state.", "The magnetic order is undecided, since the lowest states are too close to rank with confidence."]}, "run_times": {"this_property": ["r²SCAN single point with electric field gradients (24 atoms, 512 k-points, spin-polarised): 5.6 min on 16 vCPUs (Intel Xeon).", "r²SCAN single point with electric field gradients on a coarser k-mesh as a check (24 atoms, 324 k-points, spin-polarised): 2.8 min on 16 vCPUs (Intel Xeon).", "r²SCAN single point (24 atoms, 324 k-points, spin-polarised): 82 s on 16 vCPUs (AMD EPYC).", "Together these used 2.6 vCPU-hours."]}}